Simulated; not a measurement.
{"formula": "LaRu2B2", "space_group": "I4/mmm", "property": "relaxed structure and formation energy", "method": {"name": "r²SCAN", "program": "dft", "known_error": "On alloys and other crystals with few anions or none in our tests, it missed measured formation enthalpies by 0.05 eV per atom and volumes by 1.5% on average. Its competing phases and elements may have used any of our builds. Put on one zero, their energies agreed within 0.13 meV per atom in nine of ten, but about one magnetic run in fifty ended in another state."}, "notes": ["A learned potential took the relaxation's first steps, and DFT finished it. No distortion of lower symmetry was looked for, except any that an order of spins or orbitals brings, so the crystal may be unstable against one.", "The hull is built from a list of measured and predicted phases of these elements, in the same method. Most of those were relaxed by a learned potential and then loosely by DFT, which in a few left the potential's cell as it was.", "In our tests the cohesive energies of 22 transition metals missed by 0.4 eV per atom on average, and a compound carries its elements' errors in proportion.", "The states at the Fermi level are averaged over about 0.1 eV.", "The formation energy is relative to double hcp La, hcp Ru and α-rhombohedral B."], "structure": {"cell": {"a": 4.031, "c": 9.898}, "sites": [["La", "2a", 0, 0, 0], ["Ru", "4d", 0, 0.5, 0.25], ["B", "4e", 0, 0, 0.3123]], "relaxed_in": "r²SCAN", "before_relaxation": {"source": "a calculated one from the Alexandria database", "space_group": "I4/mmm", "cell": {"a": 4.057, "c": 9.874}, "sites": [["La", "2a", 0, 0, 0], ["Ru", "4d", 0, 0.5, 0.25], ["B", "4e", 0, 0, 0.3123]]}}, "values": {"formation_energy_eV_per_atom": -0.53, "energy_above_hull_meV_per_atom": 63, "cohesive_energy_eV_per_atom": 6.31, "band_gap_eV": 0.0, "states_at_fermi_level_per_eV_per_atom": 0.42, "unenhanced_sommerfeld_coefficient_mJ_per_K2_per_mol_of_atoms": 1.0, "density_g_per_cm3": 7.49, "volume_Å3_per_atom": 16.08, "magnetic_order": "none", "dimensions_of_bonding": 3, "is_polar": false, "nearest_neighbours_Å": {"Ru–B": 2.11, "La–B": 3.09}, "neighbours": {"La": "10 B (2 at 3.09 and 8 at 3.40 Å), 8 Ru at 3.19 Å and 4 La at 4.03 Å", "Ru": "4 B at 2.11 Å, 4 Ru at 2.85 Å and 4 La at 3.19 Å", "B": "4 Ru at 2.11 Å and 5 La (1 at 3.09 and 4 at 3.40 Å)"}, "lowest_mixture_of_other_formulas": [{"formula": "La2Ru7B8", "space_group": "P4_2/m", "share_of_atoms": 0.85, "formation_energy_eV_per_atom": -0.567, "structure_is_by_analogy": true}, {"formula": "La2Ru", "space_group": "Pnma", "share_of_atoms": 0.15, "formation_energy_eV_per_atom": -0.319, "structure_is_from": "OQMD"}], "energy_above_that_mixture_meV_per_atom": -1}, "notes_on_the_results": {"notes": ["The crystal lies 63 meV per atom above another structure of this formula, one built by analogy with a form of PrRu₂B₂, in space group Fddd. That structure has a formation energy of −0.593 eV per atom and 15.1 Å³ per atom, and is listed with 10 atoms in its primitive cell. On its own mesh of k-points, that structure's gap is zero in r²SCAN.", "No lower state came from starting with parallel or opposed spins."]}, "run_times": {"relaxation_and_ground_state": ["The learned potential PET-MAD, first guess at the structure, which DFT may not use (5 atoms): 10 s on 4 vCPUs (AMD EPYC).", "r²SCAN single point, 12 runs: from 4 s (5 atoms, 400 k-points, light settings) to 9 s (10 atoms, 200 k-points, spin-polarised, light settings) on 4 vCPUs (Intel Xeon), summing to 80 s.", "r²SCAN relaxation, 2 runs (5 atoms): 9 s (512 k-points, 7 steps) and 10 s (1,125 k-points, 5 steps) on 4 vCPUs (Intel Xeon).", "r²SCAN single point with band energies (5 atoms, 576 k-points, bands at 284 k-points): 8 s on 4 vCPUs (Intel Xeon).", "Together these used 7.8 vCPU-minutes."]}}